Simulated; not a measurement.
{"formula": "Sn2Sb2Te5", "space_group": "P-3m1", "property": "dielectric response", "method": {"name": "r²SCAN perturbation theory for the field, and r²SCAN+rVV10 finite displacements for the vibrations, at 0 K", "program": "dft", "known_error": "In our tests against measurements, in r²SCAN, electronic permittivities of main-group and closed-shell compounds were typically 4% too high (65 crystals), and static ones over 40 were from 6 to 130% too high, the largest worst (8, mostly measured at room temperature)."}, "notes": ["In our tests on crystals that have gaps under 1.5 eV and no Pb or Bi, the electronic permittivity was up to 40% off.", "The indices and the reflectance, at normal incidence, hold well below the gap and above the vibrations, and the polarisability is by Clausius and Mossotti's relation. A single permittivity is a mean over directions, and the single index and the reflectance follow from the mean electronic permittivity. The principal indices are listed lowest first, and the birefringence is their spread.", "Tensors have x along a and y in the plane of a and b, and a Born tensor is that of the atom at its site's listed position, with a row for each direction of the field. An element's sites are numbered in the structure's order.", "The listed frequencies are harmonic, at Γ and transverse, with each degenerate set given once. Stability away from Γ wasn't calculated.", "The remaining notes are on the crystal's structure and ground state.", "Without spin–orbit coupling, a narrow gap in r²SCAN+rVV10 of a compound of Sb, Te, Hg or Tl can be too wide as well as too narrow.", "With spin–orbit coupling a gap in r²SCAN+rVV10 is usually too narrow, so it needn't be nearer the real one than the gap without."], "caution": "Some of these results are doubtful; see the notes after them.", "values": {"static_permittivity": 432, "electronic_permittivity": 45.3, "ionic_permittivity": 387, "refractive_index": 6.73, "principal_refractive_indices": [5.87, 7.119, 7.119], "birefringence": 1.249, "reflectance_below_the_gap": 0.549, "electronic_polarisability_Å3_per_formula_unit": 65.0, "static_permittivity_tensor": [[619, 0, 0], [0, 619, 0], [0, 0, 59.2]], "electronic_permittivity_tensor": [[50.7, 0, 0], [0, 50.7, 0], [0, 0, 34.5]], "born_charges_e": [{"site": "Sn", "mean": 6.59, "tensor": [[7.15, 0, 0], [0, 7.15, 0], [0, 0, 5.47]]}, {"site": "Sb", "mean": 8.35, "tensor": [[10.49, 0, 0], [0, 10.49, 0], [0, 0, 4.08]]}, {"site": "Te1", "mean": -6.66, "tensor": [[-7.28, 0, 0], [0, -7.28, 0], [0, 0, -5.4]]}, {"site": "Te2", "mean": -5.05, "tensor": [[-6.9, 0, 0], [0, -6.9, 0], [0, 0, -1.35]]}, {"site": "Te3", "mean": -6.56, "tensor": [[-7.09, 0, 0], [0, -7.09, 0], [0, 0, -5.5]]}], "infrared_active_frequencies_cm-1": [36, 48, 64, 100, 101, 104, 115, 159], "permittivity_that_each_adds": [368, 9.61, 0.46, 0.29, 6.93, 0.54, 0.75, 0.12], "other_optical_frequencies_cm-1": [27, 42, 68, 92, 95, 109, 138, 162], "highest_polar_longitudinal_frequency_cm-1": 161}, "structure": {"cell": {"a": 4.369, "c": 17.587}, "sites": [["Sn", "2d", "1/3", "2/3", 0.1076], ["Sb", "2c", 0, 0, 0.3246], ["Te", "1a", 0, 0, 0], ["Te", "2d", "1/3", "2/3", 0.4179], ["Te", "2d", "1/3", "2/3", 0.7872]], "relaxed_in": "r²SCAN+rVV10", "starting_structure": "a calculated one, made by putting other elements into a structure from the Materials Project or the Crystallography Open Database and relaxing it with the learned potential PET-OMat"}, "ground_state": {"method": "r²SCAN+rVV10", "program": "dft", "energy_above_hull_meV_per_atom": 2, "magnetic_order": "none"}, "notes_on_the_results": {"notes": ["The least direct gap is only 0.35 eV in r²SCAN+rVV10, whose gaps are usually too narrow, so the electronic permittivity and the figures that grow with it may be too large. In our tests r²SCAN's ε∞ was 7% above measurement in GaAs, but 29% in Cu₂O, whose band edge has d states.", "Of the 387 that the ions add to the mean permittivity, 368 comes from the vibration at 36 cm⁻¹ (kinetic energy 44% Te, 44% Sb and 12% Sn). The polar vibrations' mean frequency, weighted by what each adds and taken over inverse squares, is 37 cm⁻¹.", "The lowest optical vibration's kinetic energy is 52% Sb and 39% Te, and the highest one's 63% Sb and 37% Te.", "Spin–orbit coupling closes the gap in r²SCAN+rVV10, so these values, which leave it out, may be far off.", "The structure's symmetry forbids piezoelectricity."]}, "run_times": {"this_property": ["r²SCAN+rVV10 finite-difference Γ-point phonons with their ground state, 2 runs (9 atoms): 1.8 min (225 k-points) and 2.2 min (784 k-points) on 16 vCPUs.", "r²SCAN DFPT permittivity and Born charges with their ground state (9 atoms, 225 k-points, 2,304-point k-mesh for the density and further k-points of its own for the field's response): 2.7 min on 16 vCPUs (AMD EPYC).", "Together these used 1.8 vCPU-hours."]}}